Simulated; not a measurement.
{"formula": "SrLa2Fe6Si6", "space_group": "I4/mmm", "property": "magnetic ground state among collinear orders", "method": {"name": "r²SCAN", "program": "dft", "known_error": "On metals of V to Ni other than oxides and halides in our tests, it told rightly whether a magnet has a net moment or is an antiferromagnet in 82 of 96, made strong magnets' net moments 14% too large on average, and gave moments to 13 of 22 that have no magnetic order. Its competing phases and elements may have used any of our builds. Put on one zero, their energies agreed within 0.13 meV per atom in nine of ten, but about one magnetic run in fifty ended in another state."}, "notes": ["The moments are spins alone, and a site's is that within a sphere whose radius is about 0.4 of its atom's shortest bond.", "A label such as Fe1 counts that element's sites, in the structure's order.", "r²SCAN puts the magnetic metals Cr, Fe and Co too low in energy beside many of their compounds, so one that has been made can seem unstable, most of all where that element is among its competing phases.", "Plain r²SCAN's moments in the antiferromagnetic metals that we tested were about right where the measured ones are large, but 1 to 2 μB too high where those are about 2 μB or less. Plain r²SCAN also gives moments, small or large, to many metals that have no magnetic order."], "caution": "Some of these results are doubtful; see the notes after them.", "structure": {"cell": {"a": 4.116, "c": 30.661}, "sites": [["Sr", "2a", 0, 0, 0], ["La", "4e", 0, 0, 0.3333], ["Fe", "4d", 0, 0.5, 0.25], ["Fe", "8g", 0, 0.5, 0.0856], ["Si", "4e", 0, 0, 0.1246], ["Si", "4e", 0, 0, 0.2106], ["Si", "4e", 0, 0, 0.4521]], "relaxed_in": "r²SCAN", "starting_structure": "a calculated one, made by putting other elements into a structure from the Materials Project or the Crystallography Open Database and relaxing it with the learned potential PET-OMat"}, "values": {"magnetic_order": "antiferromagnetic", "kind_of_order_is_decided_in_this_method": true, "net_moment_μB_per_formula_unit": 0.0, "site_moments_μB": {"Fe1": [2.44, -2.44], "Fe2": [2.4, -2.4]}, "list_of_orders": [{"order": "the ground state's order (spins opposed in half of the Fe1–Fe1 pairs at 2.91 Å, half of the Fe2–Fe2 pairs at 2.91 Å, none of the Fe1–Fe2 pairs at 5.04 Å and none of the Fe2–Fe2 pairs at 5.25 Å)", "energy_meV_per_magnetic_atom": -73}, {"order": "spins opposed in half of the Fe1–Fe1 pairs at 2.91 Å, half of the Fe2–Fe2 pairs at 2.91 Å, none of the Fe1–Fe2 pairs at 5.04 Å and all of the Fe2–Fe2 pairs at 5.25 Å", "energy_meV_per_magnetic_atom": -70}, {"order": "spins opposed in half of the Fe1–Fe1 pairs at 2.91 Å, half of the Fe2–Fe2 pairs at 2.91 Å, all of the Fe1–Fe2 pairs at 5.04 Å and none of the Fe2–Fe2 pairs at 5.25 Å", "energy_meV_per_magnetic_atom": -65}, {"order": "spins opposed in all of the Fe1–Fe1 pairs at 2.91 Å, all of the Fe2–Fe2 pairs at 2.91 Å, none of the Fe1–Fe2 pairs at 5.04 Å and all of the Fe2–Fe2 pairs at 5.25 Å", "energy_meV_per_magnetic_atom": -36}, {"order": "parallel spins", "energy_meV_per_magnetic_atom": 0}]}, "ground_state": {"method": "r²SCAN", "program": "dft", "energy_above_hull_meV_per_atom": 57}, "notes_on_the_results": {"notes": ["By their coarse meshes of k-points, the list's energies can be several meV off.", "Spins are opposed in half of the Fe1–Fe1 pairs at 2.91 Å and in half of the Fe2–Fe2 pairs at 2.91 Å. The spins form alternating (110) layers, 2.9 Å apart.", "This is the lowest state found from 37 collinear starts. The list's distances and energies, per Fe, are from rougher runs with fewer k-points, on one structure close to the final one. With the two compared states relaxed and with the full k-points, this state lies 17.4 meV per Fe below parallel spins. The list leaves out further states, from −22 up.", "In its magnetic order, a distortion strains the crystal by up to 1.5%, which is averaged out in the structure that is given."]}}